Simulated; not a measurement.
{"material": "amorphous As₄₃Te₅₇", "family": "selector and phase-change alloys", "design": {"base": "Te", "second": "As", "second_percent": 43, "third": null, "third_percent": 0, "fourth": null, "fourth_percent": 0}, "nominal_atomic_percent": {"As": 43.0, "Te": 57.0}, "method": "One cell of this glass, which learned potentials quenched from the melt and DFT then relaxed. One cell's values scatter about the glass's. The melts were cooled under a load, which was chosen to bring six trial glasses near their measured densities. So fast a quench leaves more disorder than a real glass has, and the composition may really crystallise or unmix. VASP then calculated the cells in r²SCAN+rVV10 at one k-point, without spin. A cell counts as relaxed if no force is over 0.15 eV/Å. A learned potential proposes how the ions follow a strain or a field, and directions in which it slides are pinned. That can leave one cell's modulus a fifth too high. The moduli are Voigt's averages, an upper bound. Neighbours are counted within 0.4 Å of the sum of their covalent radii but not across four-membered rings, and their means are over the atoms. The mean bond length averages each kind of bond's median. The formation energy is from the elements' crystals and molecules, whose runs had their own cutoff and k-meshes, with no correction. The electrons' responses are plain r²SCAN's. The spectrum is of independent electrons on a finer mesh, with the empty bands raised by HSE06's shift. Tauc's line is fitted where α is 100,000 to 400,000 per cm. The index is at 1550 nm, from that spectrum alone. The index leaves out the defects' absorption, below the Tauc gap or under 0.25 eV in r²SCAN. A nearly gapless cell's index can be a fifth from the others'.", "check_against_measurements": {"summary": "Against measurements on chalcogenide films and glasses, this method's mean error, and its root-mean-square error in a change, were: density 3% low and 4% (32 cases, and 1 with no value); Young's modulus 14% low and 20% (32 cases); index 7% high and 11% (18 cases); dielectric constant κ 4% high and 24% (8 cases, and 2 with no value); Tauc gap 22% low and 29% (27 cases). Over amorphous materials of all sorts, they were 1% high and 2% for 50 bond lengths, and 1% high and 13% for 53 coordination numbers. Between like materials the Tauc gap did no better than predicting no change. There were too few cases to judge dielectric constant κ. No formation energy or thermal conductivity was compared.", "properties": {"density": {"bar": "met", "least_change_taken_as_resolved": "10%"}, "Young's modulus": {"bar": "missed, with an error in a change of 20%, against a bar of 13% and 44% for predicting no change", "least_change_taken_as_resolved": "22%"}, "refractive index": {"bar": "missed, with an error in a change of 11%, against a bar of 3.5% and 22% for predicting no change", "least_change_taken_as_resolved": "13%"}, "mean bond length": {"bar": "missed, with an error in a change of 2.7% among films, against a bar of 2% and 22% for predicting no change", "least_change_taken_as_resolved": "4%"}, "mean coordination number": {"bar": "missed, with an error in a change of 13% (15% among films), against a bar of 10% and 69% for predicting no change", "least_change_taken_as_resolved": "17%"}}, "failed": {"Tauc gap, between like materials": "an error in a change of 29%, against a bar of 9% and 24% for predicting no change"}}, "atoms_in_the_cell": {"As": 44, "Te": 58}, "density_g_per_cm3": 5.326, "youngs_modulus_gpa": 19.642, "mean_coordination": 2.51, "mean_bond_length_angstrom": 2.647, "formation_energy_ev_per_atom": 0.112, "refractive_index": 4.42, "tauc_gap_ev": 0.764, "bulk_modulus_gpa": 15.776, "shear_modulus_gpa": 7.598, "hse06_gap_between_levels_at_gamma_ev": 0.556, "failures": ["It gave no response to a field. Its ε∞ was very uneven or far too large, as a level in the gap can make it, and is left out."], "structure_from_the_learned_potential": {"cubic_cell_side_angstrom": 14.703, "positions_angstrom": {"As": [[12.721, 2.562, 8.689], [12.045, 4.4, 7.199], [4.02, 13.461, 3.252], [3.342, 6.212, 6.279], [5.016, 3.393, 13.693], [10.133, 10.937, 4.35], [8.052, 10.433, 12.042], [14.351, 10.069, 12.163], [7.497, 1.535, 1.661], [6.975, 7.544, 4.554], [0.6, 10.376, 1.469], [8.737, 2.007, 14.264], [9.737, 7.834, 13.649], [8.669, 3.487, 10.774], [4.234, 1.138, 6.221], [13.098, 13.365, 3.894], [0.84, 3.04, 11.433], [6.433, 7.041, 0.321], [13.499, 8.396, 8.039], [7.231, 1.763, 7.111], [1.776, 9.019, 13.086], [2.089, 12.383, 4.47], [2.067, 0.673, 5.248], [11.058, 5.818, 9.01], [9.216, 14.294, 13.989], [4.551, 11.858, 12.49], [0.462, 12.905, 2.695], [12.05, 11.349, 2.825], [9.647, 3.387, 2.912], [9.859, 3.51, 6.541], [3.9, 6.105, 12.124], [5.205, 13.737, 5.41], [6.942, 9.027, 8.312], [1.611, 4.554, 0.188], [13.618, 1.426, 6.679], [12.008, 8.187, 14.625], [3.638, 0.061, 8.354], [1.143, 0.35, 1.637], [11.521, 12.579, 11.463], [13.288, 12.15, 6.064], [10.081, 10.908, 8.309], [9.861, 12.961, 9.705], [4.791, 10.073, 2.206], [3.068, 1.041, 3.043]], "Te": [[8.664, 7.815, 6.716], [8.045, 9.11, 0.686], [12.808, 10.653, 9.125], [6.746, 4.905, 5.216], [10.935, 5.36, 4.175], [3.833, 12.248, 7.485], [9.085, 8.986, 10.096], [12.033, 8.351, 5.84], [10.43, 14.141, 1.641], [3.39, 2.655, 10.704], [9.448, 5.332, 14.356], [4.959, 8.296, 13.2], [7.434, 5.241, 12.398], [9.593, 1.488, 8.304], [2.497, 9.897, 3.531], [13.589, 9.325, 3.58], [9.466, 7.406, 2.937], [3.737, 10.087, 10.657], [3.411, 14.042, 11.698], [14.114, 1.999, 2.791], [13.484, 11.404, 14.242], [14.134, 13.867, 7.911], [1.229, 9.066, 7.204], [10.308, 11.069, 13.268], [13.894, 4.302, 13.819], [6.277, 10.622, 4.36], [7.64, 0.012, 5.081], [10.724, 12.833, 6.162], [3.565, 4.422, 8.539], [7.417, 11.408, 7.336], [12.797, 7.912, 12.151], [1.14, 2.827, 6.431], [11.149, 4.264, 11.143], [11.216, 0.312, 12.479], [7.547, 12.675, 10.893], [8.496, 12.252, 2.707], [14.463, 0.725, 10.885], [6.109, 0.582, 9.165], [12.449, 5.785, 0.994], [11.108, 2.469, 0.912], [5.88, 14.413, 0.554], [8.456, 5.31, 8.762], [2.576, 2.212, 14.19], [5.214, 6.251, 9.818], [1.044, 4.187, 2.784], [10.583, 1.703, 4.668], [0.907, 6.75, 5.57], [5.929, 3.631, 1.46], [0.886, 13.327, 12.863], [4.806, 7.44, 2.376], [6.184, 1.144, 12.894], [0.913, 7.907, 0.577], [2.727, 11.636, 14.492], [4.14, 4.566, 4.403], [1.775, 11.52, 9.306], [1.475, 6.845, 11.489], [14.505, 4.383, 9.373], [4.69, 8.525, 6.059]]}}, "structure_relaxed_by_dft": {"cubic_cell_side_angstrom": 14.941, "positions_angstrom": {"As": [[12.88, 2.586, 8.734], [12.118, 4.434, 7.288], [4.241, 13.684, 3.52], [3.383, 6.643, 6.408], [4.928, 3.398, 13.785], [10.391, 11.284, 4.398], [8.25, 10.408, 12.135], [14.642, 10.235, 12.413], [7.141, 1.536, 1.819], [7.332, 7.526, 4.597], [0.756, 10.384, 1.599], [8.405, 1.914, 14.658], [9.992, 7.826, 13.822], [8.745, 3.531, 10.985], [4.276, 1.072, 6.483], [13.535, 13.69, 4.016], [0.843, 3.023, 11.618], [6.691, 7.276, 0.217], [13.504, 8.614, 8.116], [7.304, 1.759, 7.348], [1.826, 9.22, 13.357], [2.239, 12.493, 4.548], [2.11, 0.597, 5.436], [11.074, 5.836, 9.127], [9.299, 14.552, 14.419], [4.54, 12.056, 12.884], [0.649, 13.058, 2.753], [12.326, 11.796, 2.864], [9.741, 3.432, 2.979], [9.935, 3.478, 6.642], [4.012, 6.347, 12.489], [5.332, 13.91, 5.733], [7.325, 9.009, 8.288], [1.647, 4.711, 0.098], [13.827, 1.461, 6.708], [12.263, 8.23, 14.845], [3.744, 14.91, 8.649], [1.729, 0.119, 1.674], [11.467, 12.993, 11.489], [13.603, 12.403, 6.144], [10.379, 11.057, 8.406], [9.76, 13.106, 9.73], [4.941, 10.181, 2.071], [3.307, 1.035, 3.338]], "Te": [[9.038, 7.634, 6.778], [8.347, 9.283, 0.555], [12.992, 10.888, 9.323], [6.744, 4.968, 5.226], [11.041, 5.405, 4.141], [3.854, 12.391, 7.773], [9.395, 9.083, 10.129], [12.107, 8.688, 5.818], [10.968, 14.85, 1.526], [3.349, 2.663, 10.675], [9.527, 5.392, 14.588], [5.231, 8.538, 13.311], [7.522, 5.248, 12.654], [9.733, 1.535, 8.419], [2.733, 10.021, 3.541], [13.681, 9.61, 3.565], [9.485, 7.407, 2.941], [3.55, 10.369, 11.094], [3.505, 14.291, 12.09], [14.638, 1.748, 2.162], [13.737, 11.633, 14.43], [14.39, 14.158, 7.995], [1.0, 9.263, 7.343], [10.495, 11.282, 13.217], [14.183, 4.471, 13.912], [6.566, 10.779, 4.234], [7.754, 14.93, 5.35], [11.042, 13.073, 6.257], [3.522, 4.703, 8.814], [7.665, 11.355, 7.197], [13.088, 8.094, 12.384], [1.123, 2.805, 6.44], [11.221, 4.312, 11.29], [10.863, 0.436, 12.505], [7.476, 12.548, 10.896], [8.525, 12.501, 2.949], [14.747, 0.676, 11.155], [6.236, 0.505, 9.406], [12.826, 5.819, 0.995], [11.464, 2.66, 1.095], [5.516, 14.657, 0.698], [8.498, 5.238, 8.896], [2.516, 2.305, 14.355], [5.348, 6.268, 10.195], [1.039, 4.079, 2.611], [10.685, 1.738, 4.747], [0.939, 7.115, 5.525], [5.762, 3.744, 1.357], [0.833, 13.577, 13.242], [5.159, 7.565, 2.332], [6.206, 1.067, 13.258], [1.051, 7.971, 0.628], [2.69, 11.789, 14.869], [4.061, 4.891, 4.539], [1.769, 11.889, 9.604], [1.628, 7.079, 11.74], [14.621, 4.342, 9.583], [4.753, 8.877, 6.288]]}}, "run_times": ["melt and quench on a learned NEP in LAMMPS, and an anneal on PET-MAD-S 1.6, 6 runs (98 to 102 atoms): 729 to 1,233 s each on 4 vCPUs (AMD EPYC, Intel Xeon).", "r²SCAN+rVV10 relaxation in VASP, 6 runs (98 to 102 atoms): 790 to 4,372 s each on 16 vCPUs (AMD EPYC, Intel Xeon).", "r²SCAN response to a field in VASP, with no result, 2 runs: 109 to 7,021 s each on 16 vCPUs (AMD EPYC).", "r²SCAN+rVV10 elastic constants in VASP, 6 runs (98 to 102 atoms): 872 to 1,574 s each on 16 vCPUs (AMD EPYC).", "HSE06 levels in VASP, 4 runs (98 to 102 atoms): 179 to 279 s each on 16 vCPUs (AMD EPYC, Intel Xeon).", "r²SCAN optical spectrum in VASP, 4 runs (98 to 102 atoms): 522 to 1,935 s each on 16 vCPUs (AMD EPYC, Intel Xeon).", "r²SCAN response to a field in VASP, 2 runs (98 to 102 atoms): 3,325 to 4,413 s each on 16 vCPUs (AMD EPYC).", "r²SCAN+rVV10 force constants in VASP, 2 runs (98 to 102 atoms): 863 to 988 s each on 16 vCPUs (AMD EPYC, Intel Xeon)."]}